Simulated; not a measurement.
{"formula": "Sr2RhPtSn4", "space_group": "Amm2", "property": "electric field gradients and quadrupole couplings", "method": {"name": "r²SCAN", "program": "dft", "known_error": "These runs use's own PAW data, which differ from the ground state's."}, "notes": ["The gradients are for atoms at rest. Vzz is the tensor's principal value of largest size. A coupling is the size of eQVzz/h, for the isotope's tabulated quadrupole moment Q (Stone, IAEA, INDC(NDS)-0833, 2021). A site's number counts its element's sites in the structure's order.", "Spin–orbit coupling is left out, which can move the gradients at and beside Pt and Sn. In our tests it moved some heavy elements' by next to nothing, and Bi's in Bi₂Se₃ by over half.", "We haven't compared a gradient at Pt with measurement, so the known error doesn't cover it."], "caution": "Some of these results are doubtful; see the notes after them.", "values": {"sites": {"Sr1": {"Vzz_1e21_V_per_m2": -5.84, "asymmetry": 0.81, "isotope": "87Sr", "quadrupole_coupling_size_MHz": 43.0, "highest_NQR_line_MHz": 6.78}, "Sr2": {"Vzz_1e21_V_per_m2": -4.86, "asymmetry": 0.8, "isotope": "87Sr", "quadrupole_coupling_size_MHz": 35.8, "highest_NQR_line_MHz": 5.65}, "Rh": {"Vzz_1e21_V_per_m2": -3.15, "asymmetry": 0.08}, "Pt": {"Vzz_1e21_V_per_m2": -8.02, "asymmetry": 0.44, "Vzz_axis": "along b"}, "Sn1": {"Vzz_1e21_V_per_m2": 14.9, "asymmetry": 0.6}, "Sn2": {"Vzz_1e21_V_per_m2": 10.6, "asymmetry": 0.05}}}, "structure": {"cell": {"a": 7.682, "b": 4.379, "c": 11.817}, "sites": [["Sr", "2a", 0, 0, 0], ["Sr", "2b", 0.5, 0, 0.1182], ["Rh", "2a", 0, 0, 0.2717], ["Pt", "2b", 0.5, 0, 0.8449], ["Sn", "4c", 0.1972, 0, 0.7134], ["Sn", "4c", 0.2956, 0, 0.4015]], "relaxed_in": "r²SCAN", "starting_structure": "a calculated one from the Open Quantum Materials Database"}, "ground_state": {"method": "r²SCAN", "program": "dft", "energy_above_hull_meV_per_atom": 8, "magnetic_order": "none"}, "notes_on_the_results": {"notes": ["By Löwdin's projections in the DFT code, Pt's d orbitals hold 9.07 electrons, and dxy + dx²−y² − (dxz + dyz)/2 − dz² is +0.01, with z along the axis of Vzz. These counts move charge from anions to cations, so they compare only between sites with like neighbours, and to about 0.03 electron. A positive imbalance makes Vzz more positive, but uneven p orbitals, which aren't counted, often outweigh it.", "The gradient at Pt is what is left of large parts that cancel.", "At Sr1, Sr2, Rh, Sn1 and Sn2, a coarser mesh of k-points may change the gradient by up to a quarter, or by 0.04 × 10²¹ V/m² where it is small.", "Where the asymmetry is near 1, Vzz's sign and axis say little."]}, "run_times": {"this_property": ["r²SCAN single point with electric field gradients (8 atoms, 2,058 k-points): 3.6 min on 4 vCPUs (Intel Xeon).", "r²SCAN single point with electric field gradients on a coarser k-mesh as a check (8 atoms, 960 k-points): 2.9 min on 4 vCPUs (Intel Xeon).", "r²SCAN single point (8 atoms, 540 k-points): 59 s on 4 vCPUs (AMD EPYC).", "Together these used 30 vCPU-minutes."]}}